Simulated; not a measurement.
{"formula": "NbV2Ru3", "space_group": "Pmma", "property": "plasma frequency and Fermi velocity", "method": {"name": "r²SCAN", "program": "The DFT code and BoltzTraP2 26.3.1", "known_error": "In our tests on 28 metals, its plasma frequencies missed the measured ones by 13% in the median and were mostly too high, most of all in the magnets Fe and FeSn, at 1.7 and 2.6 times the measured."}, "notes": ["BoltzTraP2 interpolated the bands from 297 irreducible k-points. The sums over the Fermi surface are at 300 K, without spin–orbit coupling. The plasma frequency is Drude's, unscreened. All electrons are taken to have one mean free path λ, which isn't calculated. Correlations that make electrons heavier are left out.", "These are the figures of the magnetic order that is given, and can change much with that order.", "The remaining notes are on the crystal's structure and ground state.", "r²SCAN can give a metal moments that are too large, or that the real one lacks, and can choose the wrong order."], "values": {"plasma_frequency_eV": 2.6, "rms_fermi_velocity_1e5_m_per_s": 3.09, "resistivity_times_mean_free_path_1e-16_ohm_m2": 25.6, "lowest_plasma_frequency_eV": 1.59, "highest_plasma_frequency_eV": 3.47, "resistivity_times_mean_free_path_along_best_axis_1e-16_ohm_m2": 15.7, "resistivity_times_mean_free_path_along_worst_axis_1e-16_ohm_m2": 57.1}, "structure": {"cell": {"a": 13.067, "b": 2.993, "c": 4.396}, "sites": [["Nb", "2e", 0.25, 0, 0.1785], ["V", "4i", 0.0733, 0, 0.6839], ["Ru", "2f", 0.25, 0.5, 0.6801], ["Ru", "4j", 0.0872, 0.5, 0.1883]], "relaxed_in": "r²SCAN", "starting_structure": "a calculated one from the Open Quantum Materials Database"}, "ground_state": {"method": "r²SCAN", "program": "dft", "energy_above_hull_meV_per_atom": 66, "magnetic_order": "antiferromagnetic"}, "notes_on_the_results": {"notes": ["The plasma frequency is 3.47 eV along b, 2.39 along c and 1.59 along a, with a root mean square of 2.60. On their own k-mesh, these sums have 0.39 states per eV and atom at the Fermi level.", "The resistivity times λ is 15.7 × 10⁻¹⁶ Ω m² along b, 27.7 along c and 57.1 along a, with a harmonic mean of 25.6.", "The remaining notes are on the crystal's structure and ground state.", "Another structure of this formula, one from OQMD in space group P4/mmm, lies 54 meV per atom below the crystal."]}, "run_times": {"this_property": ["r²SCAN single point with band energies, 8 runs (24 atoms, 264 k-points, spin-polarised): from 50 s (bands at 54 k-points) to 3.5 min (bands at 160 k-points) on 16 vCPUs, summing to 16 min.", "BoltzTraP2, band interpolation and Boltzmann transport, 3 runs (24 atoms): from 5 s (42 bands, 54 irreducible k-points) to 9 s (42 bands, 297 irreducible k-points) on 4 vCPUs (AMD EPYC), summing to 19 s.", "Together these used 4.3 vCPU-hours."]}}